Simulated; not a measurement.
{"formula": "NaMnCl4", "space_group": "C2/c", "property": "Bader charges", "method": {"name": "r²SCAN+U+rVV10 (U = 1.7 eV on Mn), with Bader's analysis of the density", "program": "our DFT code", "known_error": "In our tests on over 100 crystals, our DFT code's and VASP's mean charges of an element differed by 0.01 e in the median, and by about 0.3 e at most, in perchlorates, where our DFT code's match a calculation with all the electrons."}, "notes": ["A Bader charge is not an oxidation state: in a salt it's usually smaller, and in an alloy it also counts how the atoms share the space.", "Our own script averages the atoms' charges, and gives any maximum of the density on a bond between two like atoms of a non-metal or metalloid to those atoms.", "The remaining notes are on the crystal's structure and ground state.", "In our tests on five chlorides and bromides, the gap in r²SCAN with a U was up to 1.5 eV too narrow.", "r²SCAN+U+rVV10 can choose the wrong magnetic order, or give one to a crystal that really has none."], "caution": "The crystal's structure or ground state is in some doubt; see the notes after the results.", "values": {"mean_charges_e": {"Na": 0.88, "Mn": 1.6, "Cl": -0.62}, "mean_basin_volumes_Å3": {"Na": 9.0, "Mn": 9.9, "Cl": 30.3}}, "structure": {"cell": {"a": 15.344, "b": 3.746, "c": 11.657, "beta": 122.59}, "sites": [["Na", "4e", 0, 0.2426, 0.25], ["Mn", "4c", 0.25, 0.25, 0], ["Cl", "8f", 0.0849, 0.2557, 0.955], ["Cl", "8f", 0.2033, 0.1727, 0.3323]], "relaxed_in": "r²SCAN+U+rVV10 (U = 1.7 eV on Mn)", "starting_structure": "a calculated one from the Alexandria database"}, "ground_state": {"method": "r²SCAN+U+rVV10", "program": "our DFT code", "energy_above_hull_meV_per_atom": 7, "magnetic_order": "antiferromagnetic"}, "notes_on_the_results": {"notes": ["The remaining notes are on the crystal's structure and ground state.", "Learned potentials relaxed some other structures of this formula and put them higher, and DFT didn't calculate them, so one may still be lower."]}, "run_times": {"this_property": ["Our DFT code, r²SCAN+U+rVV10 single point with Bader charges (24 atoms, 72 k-points, spin-polarised): 1.7 min on 16 vCPUs (Intel Xeon)."]}}